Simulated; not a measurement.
{"formula": "SrAs2O6", "space_group": "P-31m", "property": "point defect", "of": {"defect": "N on O's site"}, "method": {"name": "r²SCAN supercell at one k-point, searched from several starting structures in PBEsol, corrected for its size, and set against HSE06's band edges", "program": "VASP 6.6.1, with our DFT code for the band edges and the permittivity, and pydefect 0.10.1 for the correction", "known_error": "Twenty-four acceptors' levels were 0.26 eV from measured ones on average, and mostly too deep; formation energies were 0.5 eV off for Schottky and Frenkel pairs, nearly all in halides, and a like calculation of neutral oxygen vacancies was 0.8 eV off."}, "notes": ["Charges from +1 to −1 were calculated, in a supercell of 72 atoms whose images lie 9.7 Å apart. There, at one mean-value k-point, away from Γ, VASP relaxed ten defect structures with PBEsol, and then, with r²SCAN, the best at each charge that the defect held. A relaxation stops, often at its first step in the second functional, once it is predicted to gain under 4 meV more in the first or 8 meV in the second, and that gain is counted. One that runs out of steps may have up to 50 meV left. The size correction (after Kumagai and Oba) uses a static permittivity of 6.9 to 11.0 by axis.", "N₂ and O₂ are taken as no richer than at 1000 K and 1 bar, and all else is at 0 K.", "Each charge's spin was chosen at a k-point that splits degenerate levels, and in PBEsol unless another came close there, so a higher one may be the true one. Only the nearest neighbours are listed, so longer bonds may be left out. HSE06 often makes so wide a gap too narrow, by a few tenths of an eV or, in the widest, by over 2 eV, so levels may lie further from one edge or both than is given, and one just inside the true gap may be missed. The edges' error also passes into the formation energies of charged states, and of those with a shallow or localised carrier.", "The remaining notes are on the crystal's structure and ground state.", "The gap in r²SCAN is typically 20 to 30% too narrow, by our tests."], "caution": "Some of these results are doubtful; see the notes after them.", "structure": {"cell": {"a": 4.871, "c": 5.461}, "sites": [["Sr", "1a", 0, 0, 0], ["As", "2d", "1/3", "2/3", 0.5], ["O", "6k", 0.3829, 0, 0.31]], "relaxed_in": "r²SCAN", "starting_structure": "a calculated one from the Materials Project"}, "values": {"host_band_gap_eV": 5.59, "stable_charges": [1, 0, -1], "transition_levels": [{"charges": "+1/0", "above_valence_band_eV": 1.29, "below_conduction_band_eV": 4.3}, {"charges": "0/-1", "above_valence_band_eV": 3.12, "below_conduction_band_eV": 2.48}], "formation_energy_with_fermi_level_at_valence_band_top_eV": {"+1": 2.58, "0": 3.87, "-1": 6.99}, "formation_energy_with_fermi_level_in_mid_gap_eV": 3.87, "growth_for_these_energies": {"favours_the_defect": "most", "chemical_potentials_from_elements_at_0_K_eV": {"N": -1.03, "O": -1.69}, "in_equilibrium_with": ["N₂ gas at 1000 K and 1 bar", "solid As₂O₃ from the Materials Project", "solid Sr₃(AsO₄)₂ from the Materials Project"]}, "unpaired_electrons": {"+1": 2, "0": 1, "-1": 0}, "capture_of_a_carrier": {"charge_before": -1, "captures": "hole", "zero_phonon_line_eV": 3.12, "relaxation_energy_eV": 1.22, "mean_phonon_energy_meV": 64, "huang_rhys_factor": 19.2, "classical_barrier_to_nonradiative_capture_eV": 0.73, "emission_peak_if_radiative_eV": 1.89, "emission_width_at_300_K_eV": 0.72}}, "ground_state": {"method": "r²SCAN", "program": "our DFT code", "energy_above_hull_meV_per_atom": 0, "magnetic_order": "none"}, "notes_on_the_results": {"notes": ["Aligned by the mean electrostatic potential, HSE06's valence-band top lies 0.84 eV below r²SCAN's, and its conduction-band bottom 0.38 eV above r²SCAN's, whose gap is 4.37 eV with the supercell's settings. Unless it is said below, a deep level stays put while those edges move, so its depth changes by that edge's shift.", "At a charge of −1, it has 2 As at 1.80 Å and 1 Sr at 2.47 Å, where O had 2 As at 1.84 Å and 1 Sr at 2.52 Å. At a charge of 0, with one unpaired electron and 79% of the atoms' spin on one N, it has 2 As at 1.88 Å and 1 Sr at 2.58 Å, where O had 2 As at 1.84 Å and 1 Sr at 2.52 Å. At a charge of +1, with two unpaired electrons and 68% of the atoms' spin on one N, it has 2 As at 1.93 Å, 1 O at 2.21 Å and 1 Sr at 2.75 Å, where O had 2 As at 1.84 Å, 1 O at 2.37 Å and 1 Sr at 2.52 Å.", "At a charge of −1 the defect can capture a hole from the valence-band top, which frees 3.12 eV. The atoms then move, by 2.5 amu^½ Å in mass-weighted distance, and give 1.22 eV to phonons, so the emission peaks at 1.89 eV. Of that relaxation, 0.43 eV is the correction for the cell's size, mostly for the ions' polarisation beyond it. The motion and its forces are only those within the cell. By the forces that set off that motion, the phonons' mean energy is 64 meV, and so the Huang–Rhys factor is 19. That makes the band 0.66 eV wide at half its height in the cold, and 0.72 eV at 300 K. The two states' parabolas cross 0.73 eV up, which is the classical barrier to capture without light. Any error in HSE06's gap passes into these energies. Stiff modes rule the phonons' mean energy, so the Huang–Rhys factor is a lower bound. The hole is taken from its band's edge, though by this method it first traps itself in this crystal, by 0.89 eV, which would lower the zero-phonon line by as much. In our tests in GaN, this method's emission peaks were 0.15 to 0.9 eV too low.", "Another form of this crystal is 1 meV per atom lower, so this one may be unstable to a distortion that this supercell can't hold."]}, "run_times": {"this_property": ["Our DFT code, r²SCAN single point (9 atoms, 96 k-points): 3 s on 4 vCPUs (AMD EPYC 9R45).", "Our DFT code, HSE06 single point with band energies (9 atoms, 4×4×4 k-mesh, bands at 5 k-points): 32 s on 16 vCPUs (Intel Xeon).", "Our DFT code, r²SCAN single point with band energies (9 atoms, 6×6×6 k-mesh, bands at 4 k-points): 6 s on 4 vCPUs (Intel Xeon).", "Our DFT code, r²SCAN DFPT Γ-point phonons, permittivity and Born charges with their ground state (9 atoms, 96 k-points, further k-points of its own for the field's response): 12 s on 16 vCPUs (AMD EPYC).", "pydefect, finite-size charge corrections, 10 runs: 2 to 3 s each on 4 vCPUs (Intel Xeon), summing to 22 s.", "Its runs, timed or not, include those on the perfect crystal, and any on an element, but not those behind its hull of competing phases."]}}